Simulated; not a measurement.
{"formula": "Zr2ZnN", "space_group": "P6_3/mmc", "property": "optical response and colour of a metal", "method": {"name": "r²SCAN", "program": "dft", "known_error": "In our tests on 21 metals, its reflectance near 633 nm missed the measured one by 4 percentage points in the median, but by 19 to 28 in copper, TiN and AuAl₂, and in an earlier test by 38 in VN."}, "notes": ["The spectrum is that of independent particles, without local fields or spin–orbit coupling. The free electrons' damping isn't calculated, but taken as 0.1 eV. The transitions between bands are smeared by 0.1 eV, and their lifetimes, which would smooth peaks and dips, are left out.", "A reflectance is a flat surface's at normal incidence, and the colour is that of its mirror reflection in daylight. They and ε are means over polarisations. The film is free-standing and has that mean ε, and the sunlight is AM1.5G. The sphere is far smaller than the wavelength, and a value for a range is a mean over photon energy. The dip is the lowest clear local minimum from 390 to 750 nm, and its place is only rough.", "The lowest plasmon is taken as the first energy at which ε₁ rises through zero with an ε₂ under 2, or under 5 if that zero is sharp. The strongest peak of energy loss can lie far higher. Over 8 eV ε₁ often grazes zero, so the plasmon can be many eV wide, and another zero could have counted. Its energy hasn't been tested against measurement."], "caution": "The crystal's structure or ground state is in some doubt; see the notes after the results.", "values": {"unscreened_plasma_energy_of_free_electrons_eV": 3.81, "least_unscreened_plasma_energy_over_polarisations_eV": 2.8, "polarisation_of_plasmon_and_onset": "across c", "lowest_plasmon_eV": 15.1, "interband_onset_eV": null, "reflectance_percent": {"450 nm": 52, "550 nm": 47, "633 nm": 54, "650 nm": 54}, "permittivity_at_633_nm": {"ε1": -0.99, "ε2": 18}, "dip_in_reflectance": {"wavelength_nm": 560, "reflectance_percent": 47}, "interband_ε2": {"0.5 eV": 16, "0.75 eV": 21, "1 eV": 31, "1.25 eV": 34, "1.5 eV": 23, "2 eV": 17, "3 eV": 12, "5 eV": 6.5}, "plasmonic_quality_−ε1/ε2_at_633_nm": 0.05, "colour_CIELAB": {"L*": 75, "a*": 3, "b*": -3, "C*": 4}, "sunlight_absorbed_by_an_opaque_piece_percent": 45, "daylight_through_a_10_nm_film_percent": 27, "width_of_hyperbolic_range_eV": 0.02, "absorption_of_a_small_sphere_in_water_um2_per_um3": {"400 to 700 nm": 16, "700 to 1350 nm": 5.3}, "mean_interband_ε2_from_800_to_2500_nm": 26}, "structure": {"cell": {"a": 3.282, "c": 13.971}, "sites": [["Zr", "4f", "1/3", "2/3", 0.5885], ["Zn", "2c", "1/3", "2/3", 0.25], ["N", "2a", 0, 0, 0]], "relaxed_in": "r²SCAN", "starting_structure": "a calculated one from the Open Quantum Materials Database"}, "ground_state": {"method": "r²SCAN", "program": "dft", "energy_above_hull_meV_per_atom": 113, "magnetic_order": "none"}, "notes_on_the_results": {"notes": ["The free electrons' plasma energy is 3.81 eV (4.2 across c and 2.8 along c). The plasmon is given for light polarised across c, where the crystal conducts best. That polarisation's ε₁ first rises through zero at 0.77 eV, but with an ε₂ of 21 that is too damped to count as a plasmon. The lowest zero that is sharp, or has little loss, is the plasmon at 15.10 eV.", "Up to 8 eV, the mean ε₂ of the transitions between bands has local peaks of 36 at 1.2 eV and 8.9 at 5.8 eV. For light polarised across c, the ε₂ of the transitions between bands is already over 1 at 0.3 eV, the lowest energy that is looked at, so no onset is given. A clear window, in which it stays under 1 just above the plasmon, is looked for only where the plasmon lies under 5 eV.", "Between 0.5 and 5 eV, a small sphere of it in water absorbs with its most prominent peak at 4.33 eV, where its cross-section for each volume is 62 μm² per μm³ and ε is −1.8 + 5.1i for the polarisation that absorbs most. The sphere's plasmon needs ε₁ near −3.5 and a small ε₂.", "From 2.60 eV to 3.18 eV, ε₁ is negative for one polarisation and positive for another, and that is the widest of several such stretches. But to count as hyperbolic it has to be larger in size than ε₂ in both, and no such range is 0.05 eV wide. Within that stretch it comes nearest at 2.84 eV, where ε is −4.0 + 13i across c and 1.3 + 12i along c.", "The remaining notes are on the crystal's structure and ground state.", "Another structure of this formula, one built by analogy with a form of Ti₂ZnN, in space group Cmcm, lies 86 meV per atom below the crystal."]}, "run_times": {"this_property": ["r²SCAN single point with independent-particle optics (8 atoms, 676 k-points, 102 bands, k·p interpolation between the k-points): 39 s on 4 vCPUs (AMD EPYC)."]}}